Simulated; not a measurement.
{"material": "amorphous Ge₂₀Sb₁₃Te₆₇", "nominal_atomic_percent": {"Ge": 20.0, "Sb": 13.0, "Te": 67.0}, "how_its_cells_were_made": "A learned potential (a NEP) cooled 6 melts of about 100 atoms (starting temperature 1200 K) at 0.7 to 2.1 K/ps, under 0.3 GPa, and another, PET-MAD, annealed them. VASP, in r²SCAN+rVV10 without spin, then relaxed each glass's atoms and volume at 0 K. The melts were cooled under a load, which was chosen to bring six trial glasses near their measured densities. So fast a quench leaves more disorder than a real glass has, and the composition may really crystallise or unmix.", "remarks": ["Some of these results are doubtful; see the notes after them."], "cell": "Number 2 of 5. One cell's values scatter about the glass's.", "atoms_in_the_cell": {"Ge": 20, "Sb": 12, "Te": 66}, "structure": {"method": "A learned potential's quench, last relaxed in r²SCAN+rVV10 by our DFT code.", "cubic_cell_side_angstrom": 14.954, "positions_angstrom": {"Ge": [[2.73, 3.8, 3.87], [10.68, 9.21, 13.55], [6.9, 8.88, 11.66], [14.61, 14.47, 12.39], [5.42, 12.31, 9.28], [9.61, 10.88, 6.3], [0.42, 14.02, 1.27], [5.26, 3.96, 13.62], [1.1, 9.0, 5.05], [14.66, 1.48, 4.18], [3.1, 11.4, 11.89], [6.16, 2.72, 6.02], [4.8, 9.24, 2.34], [13.95, 5.34, 3.99], [11.91, 2.03, 8.59], [3.35, 11.89, 4.77], [1.77, 6.99, 1.84], [13.7, 10.32, 11.58], [6.68, 5.52, 10.72], [6.88, 12.94, 13.87]], "Sb": [[11.33, 7.2, 7.12], [7.12, 1.3, 1.39], [8.62, 14.89, 8.47], [4.27, 14.75, 5.71], [3.11, 10.77, 0.85], [8.69, 8.48, 2.89], [11.7, 13.75, 5.91], [2.08, 6.19, 11.02], [10.97, 0.59, 14.56], [10.01, 3.92, 1.85], [1.07, 11.73, 8.09], [6.19, 8.11, 6.08]], "Te": [[2.24, 1.29, 3.4], [6.7, 13.09, 1.66], [2.17, 8.23, 14.6], [11.17, 9.17, 4.99], [9.94, 10.55, 11.45], [3.37, 3.59, 11.42], [13.97, 0.89, 14.63], [14.84, 5.17, 13.6], [6.22, 10.35, 4.24], [14.29, 11.88, 0.12], [10.49, 0.67, 10.47], [10.75, 3.35, 14.11], [13.49, 14.26, 3.36], [14.27, 7.55, 2.63], [2.25, 4.51, 1.4], [6.71, 10.15, 14.1], [10.42, 12.53, 8.29], [9.45, 12.67, 4.42], [1.79, 13.44, 13.46], [9.53, 6.83, 13.62], [1.34, 10.97, 3.1], [13.25, 8.8, 13.69], [9.98, 10.91, 0.53], [4.41, 1.58, 14.83], [11.94, 9.31, 9.84], [14.79, 2.27, 6.7], [12.33, 11.09, 1.97], [7.34, 13.29, 10.72], [11.76, 5.06, 5.34], [8.15, 6.47, 4.85], [7.87, 9.65, 7.77], [5.12, 4.6, 4.51], [10.6, 4.79, 9.46], [5.12, 6.94, 12.28], [13.79, 0.02, 8.25], [14.1, 7.99, 7.83], [1.18, 2.79, 13.09], [3.02, 10.03, 6.86], [6.99, 0.8, 4.46], [3.19, 13.42, 10.04], [7.28, 4.19, 1.25], [8.11, 3.71, 7.45], [12.8, 12.85, 11.46], [13.96, 10.6, 6.39], [8.94, 6.94, 10.58], [7.03, 3.14, 11.69], [10.0, 0.72, 2.23], [10.59, 6.85, 1.44], [0.02, 1.46, 10.65], [4.26, 1.87, 7.61], [13.51, 3.22, 2.54], [3.04, 6.7, 8.46], [6.19, 12.96, 6.89], [4.96, 9.82, 10.0], [5.69, 5.39, 8.26], [1.53, 13.66, 6.02], [1.17, 9.7, 10.82], [10.46, 1.33, 6.34], [3.38, 7.63, 3.84], [8.09, 0.38, 13.49], [14.68, 5.28, 9.48], [12.78, 5.01, 11.52], [4.0, 13.47, 2.0], [1.06, 4.99, 5.57], [5.27, 14.89, 12.69], [6.47, 7.76, 0.91]]}}, "density": {"method": "The volume that VASP's r²SCAN+rVV10 gave after the learned potential's quench.", "known_error": "It was about 4% under the measured density in 32 chalcogenide glasses and films.", "g_per_cm3": 5.63}, "thermal_conductivity": {"method": "Calculated by the harmonic theory of Allen and Feldman, in r²SCAN+rVV10 without spin, by our plane-wave PAW DFT code. That relaxed the cell's atoms again at its volume, to 0.003 eV/Å, and found its force constants by perturbation theory, at 300 eV and Γ. They were interpolated to 4×4×4 wavevectors. The long-ranged forces of the Born charges are left out in this cell, where the filled and empty levels at that k-point, which may be a defect's, lie within 0.5 eV, and the levels there are smeared by 0.05 eV. A mode's diffusivity sums its couplings to the others by the heat flux, and we gave that sum's delta function a Gaussian's standard deviation of 0.28 meV, which is four spacings of the lower half of the modes. The modes have Bose–Einstein statistics, and the structure is frozen at every temperature. Anharmonicity, the long free paths of sound waves, any electrons' heat and a film's interfaces are left out.", "known_error": "It usually reads low, and it failed its check on changes. For about 35 chalcogenide glasses and films at room temperature, it gave a median of about 0.75 of the measured value, and 0.6 to 1.15 for eight in ten. Most bulk selenides read about 0.7, as did Ge₂Sb₂Te₅, the best-measured film, while one laboratory's films and two Te-rich glasses mostly read high. It followed the changes among bulk Ge–Ga–Se glasses, but among like tellurides it did worse than assuming none. Other temperatures are unchecked, and many such glasses soften or crystallise below 600 K.", "cautions": ["Some of these results are doubtful; see the notes after them."], "at_300_k_w_per_m_k": 0.162, "along_x_y_and_z_at_300_k_w_per_m_k": [0.179, 0.158, 0.148], "by_temperature_w_per_m_k": {"100 K": 0.153, "150 K": 0.158, "200 K": 0.16, "250 K": 0.161, "300 K": 0.162, "400 K": 0.162, "500 K": 0.162, "600 K": 0.163}, "notes_on_the_results": {"cautions": ["In this cell, some interpolated modes away from Γ are imaginary, and are left out.", "In this cell, halving or doubling the Gaussian changes the value at 300 K by 15%.", "In this cell, halving or doubling the Gaussian changes the value at 100 K by 16%."]}}, "notes_on_the_results": {"remarks": ["2 of the 6 melts showed Bragg peaks at first, and ended amorphous only when cooled again, faster.", "1 of the 6 melts ended with crystallites or stacked layers, and is left out."]}, "run_times": ["r²SCAN+rVV10 relaxation, perturbation theory and Allen–Feldman sums in our DFT code (98 atoms): 2,510 s on 16 vCPUs (AMD EPYC)."]}